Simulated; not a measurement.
{"series": "Al0.67Sc0.33N with n Y on cation sites, in a cell of 48 formula units, as a film at +3% strain", "what_changes": "the number n", "about": "These values are gathered from the members' own records, and the series may have further members that aren't given here. A pair of members is compared in the methods that have both. The methods disagree on it if two put it in opposite orders, each by more than any stated margin, and it's otherwise too close to tell if one is within that margin. Signs are counted likewise. A percentage is null where the mean size is within the margin. Agreement between methods doesn't show that they're right.", "quantities": [{"quantity": "the wurtzite phase's gap, in eV", "methods_and_checks": ["DFT, from structures that the learned potential PET-MAD proposed. Each semilocal functional has its own relaxations, and any other method is a single point on those of r²SCAN+rVV10. A film is a bulk cell, strained from its own composition's stress-free wurtzite phase. The gap counts a defect's level. The nearest checks against measurements follow. The HSE06 gap, against AlScN, AlBN, AlYN and ZnMgO films: 12% off on 13 values (mark 10%); the changes are 39% off; 7 of 8 go the right way. This missed our marks."], "members": [{"member": "n = 0 (Al32Sc16N48)", "r²SCAN+rVV10": 2.87, "r²SCAN": 2.97, "PBEsol": 2.3, "LDA": 2.17, "HSE06": 3.73}, {"member": "n = 4 (Al28Sc16Y4N48)", "r²SCAN+rVV10": 2.76, "r²SCAN": 2.86, "PBEsol": 2.13, "LDA": 2.0, "HSE06": 3.58}, {"member": "n = 8 (Al24Sc16Y8N48)", "r²SCAN+rVV10": 2.31, "r²SCAN": 2.43, "PBEsol": 1.66, "LDA": 1.53, "HSE06": 3.08}], "agreement": {"margin": 0.03, "all methods": {"on_each_member's_sign": {"agree": 3, "disagree": 0}, "on_each_pair's_order": {"agree": 3, "disagree": 0}}, "r²SCAN against r²SCAN+rVV10": {"on_each_member's_sign": {"agree": 3, "disagree": 0}, "on_each_pair's_order": {"agree": 3, "disagree": 0}, "mean_difference": 0.107, "mean_absolute_difference_as_percent_of_the_mean_size": 4.0, "mean_absolute_difference_in_changes_between_members_as_percent_of_their_mean_size": 3.6}, "PBEsol against r²SCAN+rVV10": {"on_each_member's_sign": {"agree": 3, "disagree": 0}, "on_each_pair's_order": {"agree": 3, "disagree": 0}, "mean_difference": -0.617, "mean_absolute_difference_as_percent_of_the_mean_size": 23.3, "mean_absolute_difference_in_changes_between_members_as_percent_of_their_mean_size": 14.3}, "LDA against r²SCAN+rVV10": {"on_each_member's_sign": {"agree": 3, "disagree": 0}, "on_each_pair's_order": {"agree": 3, "disagree": 0}, "mean_difference": -0.747, "mean_absolute_difference_as_percent_of_the_mean_size": 28.2, "mean_absolute_difference_in_changes_between_members_as_percent_of_their_mean_size": 14.3}, "HSE06 against r²SCAN+rVV10": {"on_each_member's_sign": {"agree": 3, "disagree": 0}, "on_each_pair's_order": {"agree": 3, "disagree": 0}, "mean_difference": 0.817, "mean_absolute_difference_as_percent_of_the_mean_size": 30.9, "mean_absolute_difference_in_changes_between_members_as_percent_of_their_mean_size": 16.1}}}, {"quantity": "the barrier to uniform reversal by the layered hexagonal structure, in meV per formula unit", "methods_and_checks": ["DFT, from structures that the learned potential PET-MAD proposed. Each semilocal functional has its own relaxations, and any other method is a single point on those of r²SCAN+rVV10. A film is a bulk cell, strained from its own composition's stress-free wurtzite phase. A barrier is its top over the starting state, so it leaves out the larger climb from any lower structure on the way. Barriers have no measured values. The nearest checks against measurements follow, for r²SCAN+rVV10. The steepest slope of a uniform reversal's energy against its polarisation, in stress-free cells, against alloy films' coercive fields: 4.0 times as large on 9 values (mark 50%). This missed our marks. In clamped AlScN it's 6 times. Films switch by nuclei and moving walls. That slope's relative changes, against those of coercive fields: the changes are 39% off; 12 of 14 go the right way. This met our marks."], "members": [{"member": "n = 0 (Al32Sc16N48)", "r²SCAN+rVV10": 65.2, "r²SCAN": 76.2, "PBEsol": 34.0, "LDA": 24.6, "HSE06": 65.4}, {"member": "n = 4 (Al28Sc16Y4N48)", "r²SCAN+rVV10": 76.4, "r²SCAN": 86.1, "PBEsol": 45.9, "LDA": 40.1, "HSE06": 75.1}, {"member": "n = 8 (Al24Sc16Y8N48)", "note": "Its own record lists a doubt. In PBEsol, the reversed state of the route by the layered hexagonal structure had 1 of its 24 columns turn back. In LDA, the reversed state of the route by the layered hexagonal structure had 1 of its 24 columns turn back.", "r²SCAN+rVV10": 65.5, "r²SCAN": 75.2, "HSE06": 63.6}], "agreement": {"margin": 2.0, "all methods": {"on_each_member's_sign": {"agree": 3, "disagree": 0}, "on_each_pair's_order": {"agree": 2, "disagree": 0, "too_close_to_tell": 1}}, "r²SCAN against r²SCAN+rVV10": {"on_each_member's_sign": {"agree": 3, "disagree": 0}, "on_each_pair's_order": {"agree": 2, "disagree": 0, "too_close_to_tell": 1}, "mean_difference": 10.1, "mean_absolute_difference_as_percent_of_the_mean_size": 14.7, "mean_absolute_difference_in_changes_between_members_as_percent_of_their_mean_size": 11.6}, "HSE06 against r²SCAN+rVV10": {"on_each_member's_sign": {"agree": 3, "disagree": 0}, "on_each_pair's_order": {"agree": 2, "disagree": 0, "too_close_to_tell": 1}, "mean_difference": -1.0, "mean_absolute_difference_as_percent_of_the_mean_size": 1.6, "mean_absolute_difference_in_changes_between_members_as_percent_of_their_mean_size": 18.8}, "PBEsol against r²SCAN+rVV10": {"on_each_member's_sign": {"agree": 2, "disagree": 0}, "on_each_pair's_order": {"agree": 1, "disagree": 0}, "mean_difference": -30.9, "mean_absolute_difference_as_percent_of_the_mean_size": 43.6, "mean_absolute_difference_in_changes_between_members_as_percent_of_their_mean_size": 6.2}, "LDA against r²SCAN+rVV10": {"on_each_member's_sign": {"agree": 2, "disagree": 0}, "on_each_pair's_order": {"agree": 1, "disagree": 0}, "mean_difference": -38.5, "mean_absolute_difference_as_percent_of_the_mean_size": 54.3, "mean_absolute_difference_in_changes_between_members_as_percent_of_their_mean_size": 38.4}}}, {"quantity": "the barrier on the lowest free path found, in meV per formula unit", "methods_and_checks": ["DFT, from structures that the learned potential PET-MAD proposed. Each semilocal functional has its own relaxations, and any other method is a single point on those of r²SCAN+rVV10. A film is a bulk cell, strained from its own composition's stress-free wurtzite phase. A barrier is its top over the starting state, so it leaves out the larger climb from any lower structure on the way. On a free path the rows of atoms needn't reverse in step, so its barrier depends on the cell's size. The main method is r²SCAN+rVV10. The other methods have only the saddle that is highest in the main one. Barriers have no measured values. The nearest checks against measurements follow, for r²SCAN+rVV10. The steepest slope of a uniform reversal's energy against its polarisation, in stress-free cells, against alloy films' coercive fields: 4.0 times as large on 9 values (mark 50%). This missed our marks. In clamped AlScN it's 6 times. Films switch by nuclei and moving walls. That slope's relative changes, against those of coercive fields: the changes are 39% off; 12 of 14 go the right way. This met our marks."], "members": [{"member": "n = 0 (Al32Sc16N48)", "r²SCAN+rVV10": 39.9, "r²SCAN": 41.0, "PBEsol": 31.0, "LDA": 24.3, "HSE06": 38.5}, {"member": "n = 4 (Al28Sc16Y4N48)", "r²SCAN+rVV10": 32.3, "r²SCAN": 33.5, "PBEsol": 24.6, "LDA": 23.0, "HSE06": 30.9}, {"member": "n = 8 (Al24Sc16Y8N48)", "r²SCAN+rVV10": 22.7, "r²SCAN": 23.3, "PBEsol": 18.0, "LDA": 17.1, "HSE06": 21.9}], "agreement": {"margin": 2.0, "all methods": {"on_each_member's_sign": {"agree": 3, "disagree": 0}, "on_each_pair's_order": {"agree": 2, "disagree": 0, "too_close_to_tell": 1}}, "r²SCAN against r²SCAN+rVV10": {"on_each_member's_sign": {"agree": 3, "disagree": 0}, "on_each_pair's_order": {"agree": 3, "disagree": 0}, "mean_difference": 0.967, "mean_absolute_difference_as_percent_of_the_mean_size": 3.1, "mean_absolute_difference_in_changes_between_members_as_percent_of_their_mean_size": 3.5}, "PBEsol against r²SCAN+rVV10": {"on_each_member's_sign": {"agree": 3, "disagree": 0}, "on_each_pair's_order": {"agree": 3, "disagree": 0}, "mean_difference": -7.1, "mean_absolute_difference_as_percent_of_the_mean_size": 22.4, "mean_absolute_difference_in_changes_between_members_as_percent_of_their_mean_size": 24.4}, "LDA against r²SCAN+rVV10": {"on_each_member's_sign": {"agree": 3, "disagree": 0}, "on_each_pair's_order": {"agree": 2, "disagree": 0, "too_close_to_tell": 1}, "mean_difference": -10.2, "mean_absolute_difference_as_percent_of_the_mean_size": 32.1, "mean_absolute_difference_in_changes_between_members_as_percent_of_their_mean_size": 58.1}, "HSE06 against r²SCAN+rVV10": {"on_each_member's_sign": {"agree": 3, "disagree": 0}, "on_each_pair's_order": {"agree": 3, "disagree": 0}, "mean_difference": -1.2, "mean_absolute_difference_as_percent_of_the_mean_size": 3.8, "mean_absolute_difference_in_changes_between_members_as_percent_of_their_mean_size": 3.5}}}, {"quantity": "the polarisation that reverses by the layered hexagonal structure, in μC/cm²", "methods_and_checks": ["DFT, from structures that the learned potential PET-MAD proposed. Each semilocal functional has its own relaxations, and any other method is a single point on those of r²SCAN+rVV10. A film is a bulk cell, strained from its own composition's stress-free wurtzite phase. The nearest checks against measurements follow, for r²SCAN+rVV10. The polarisation, against the remanent one of AlScN, AlBN, AlYN, AlGdN, GaScN and ZnMgO films: 7% off on 15 values (mark 10%); the changes are 37% off; 6 of 6 go the right way. This met our marks."], "members": [{"member": "n = 0 (Al32Sc16N48)", "r²SCAN+rVV10": 85.9, "r²SCAN": 88.4, "PBEsol": 79.5, "LDA": 76.9}, {"member": "n = 4 (Al28Sc16Y4N48)", "r²SCAN+rVV10": 76.8, "r²SCAN": 79.1, "PBEsol": 70.1, "LDA": 67.8}, {"member": "n = 8 (Al24Sc16Y8N48)", "note": "Its own record lists a doubt. In PBEsol, the reversed state of the route by the layered hexagonal structure had 1 of its 24 columns turn back. In LDA, the reversed state of the route by the layered hexagonal structure had 1 of its 24 columns turn back.", "r²SCAN+rVV10": 64.0, "r²SCAN": 67.0}], "agreement": {"margin": 0.3, "all methods": {"on_each_member's_sign": {"agree": 3, "disagree": 0}, "on_each_pair's_order": {"agree": 3, "disagree": 0}}, "r²SCAN against r²SCAN+rVV10": {"on_each_member's_sign": {"agree": 3, "disagree": 0}, "on_each_pair's_order": {"agree": 3, "disagree": 0}, "mean_difference": 2.6, "mean_absolute_difference_as_percent_of_the_mean_size": 3.4, "mean_absolute_difference_in_changes_between_members_as_percent_of_their_mean_size": 3.2}, "PBEsol against r²SCAN+rVV10": {"on_each_member's_sign": {"agree": 2, "disagree": 0}, "on_each_pair's_order": {"agree": 1, "disagree": 0}, "mean_difference": -6.55, "mean_absolute_difference_as_percent_of_the_mean_size": 8.1, "mean_absolute_difference_in_changes_between_members_as_percent_of_their_mean_size": 3.3}, "LDA against r²SCAN+rVV10": {"on_each_member's_sign": {"agree": 2, "disagree": 0}, "on_each_pair's_order": {"agree": 1, "disagree": 0}, "mean_difference": -9.0, "mean_absolute_difference_as_percent_of_the_mean_size": 11.1, "mean_absolute_difference_in_changes_between_members_as_percent_of_their_mean_size": 0.0}}}]}